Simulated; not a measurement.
{"subject": "Diffusion of W along the coincidence interface of Mo(110) with TiN(001)", "series": ["Solutes and the host's own atoms diffusing along the coincidence interface of Mo(110) with TiN(001), in which the moving element changes", "Diffusion of W along interfaces of Mo (bcc), in which the liner or cap changes"], "method": "Plane-wave PAW r²SCAN, at a cutoff of 510 eV, with no spin–orbit coupling, zero-point energy, tunnelling or entropy. The periodic cell has 150 sites and one defect, 8.2 Å from its images. Its size is fixed, as are the atoms at its second interface, 13.4 Å away through the Mo and 8.8 Å on the other side. The perfect crystal's cell has 128 sites, and meshes that are about as dense. A learned potential proposed the defect's forms and the hops between them, some of several atoms at once, from 4.5 Å into the Mo, where heights are negative, to 1.0 Å beyond the interface. The guest wasn't tried on the sites of the TiN or inside that, where it may lie lower. An optimiser of ours then relaxed on r²SCAN's forces the forms that might be lowest, and the forms and saddles of the lowest routes, aiming at 0.03 eV/Å, on 5 k-points and with a Gaussian smearing of 0.25 eV. Those runs had no spin. It passed by those of the host's hops that the potential, corrected by the case's DFT results, put about 0.3 eV or more under their route's top. For some lesser hop it found only a path that stays under the route's top, and no saddle. Hops in which atoms pass from site to site in a ring round the cell were left out. Each relaxed hop was traced from end to end, in steps that move no atom by more than about 1 Å, so a short one may have no points but its ends and its top. No frequencies were calculated. Each energy is a single point on 30 k-points, with a search for lower electronic states, extrapolated from a smearing of 0.15 eV. There the program solves a few k-points and interpolates to the rest, and the search's trials take a coarser mesh. The other methods are such single points on r²SCAN's deciding structures, on 30 k-points, scaled to their own volume of Mo: PBEsol (480 eV, lengths × 0.9932) and RPBE (480 eV, lengths × 1.008). Lengths, charges and moments are r²SCAN's. A route is a chain of hops that carries W on without end, at least partly along the named direction, and its migration barrier is its highest point over that defect's lowest form. A guest and its vacancy or extra atom travel together, within about half the cell's width, so routes on which they part are left out. Each activation energy counts from the lowest state in its own cell, so where the interface binds the mover it can have a higher one than the crystal and still carry more. An activation energy adds the cost of forming that defect from the lowest state of W in the same cell, with the host's atoms taken from or given to the perfect crystal.", "known_errors": "In random cases without a gap, a second search, twice as hard and on another potential, changed the easiest direction's value by 0.03 eV on average (2% of the mean value), and by over 0.1 eV in 4 of 32, and the other direction's by 0.02 eV on average (1% of the mean value), and by over 0.1 eV in 3 of 32. In tests, mostly of metals' grain boundaries, a new search in a cell of about twice the area changed the easiest direction's value by 0.15 eV on average (8% of the mean value), and by over 0.1 eV in 7 of 12, and the other direction's by 0.13 eV on average (6% of the mean value), and by over 0.1 eV in 3 of 11. One ordered boundary or interface at 0 K isn't a real one, which is more disordered and has many routes.", "lab_check": "This sort missed its lab check, of activation energies along wires' interfaces. Differences between liners or caps were off by 0.39 eV, or 128% of their measured size. Real liners and caps are often amorphous, and ours are crystals.", "clean_interface": {"method": "r²SCAN", "surface_cells_of_wire_and_partner": [12, 10], "angle_between_their_shortest_lattice_vectors_deg": 26.2, "wire_strain_percent": 0, "partner_principal_strains_percent": [-1.9, -4.1], "wire_thickness_A": 13.4, "partner_thickness_A": 8.8, "wire_atoms_in_a_full_layer": 12, "wire_atoms_added_at_the_interface": -2, "wires_outer_layers": [{"atoms": 10, "spacing_from_the_partners_first_layer_A": 2.15}], "pairs_across_the_interface": {"Mo-N": {"shortest_A": 2.19, "within_2.7_A": {"pairs_per_nm2": 11.9, "mean_A": 2.21}}, "Mo-Ti": {"shortest_A": 2.7, "within_3.77_A": {"pairs_per_nm2": 47.5, "mean_A": 2.96}}}, "work_of_parting_one_layer_within_the_wire_J_m2": 5.0, "found_by": "learned potentials' searches over translations and the number of the wire's atoms, with the lowest forms relaxed in r²SCAN. The orientation and termination were chosen, and the interface was kept sharp."}, "doubts": ["Some of these results are doubtful; see the notes after them."], "in_the_perfect_crystal": [{"defect": "W on a site", "searched": {"PET-MAD": {"starts": 5, "forms": 1}, "r²SCAN": {"forms": 1}}, "forms": [{"form": "A", "W": {"neighbours_A": {"Mo": [2.73, 2.73, 2.73, 2.73, 2.73, 2.73, 2.73, 2.73, 3.15, 3.15, 3.15, 3.15, 3.15, 3.15]}, "next_atom_beyond_those_A": 4.46, "Voronoi_volume_A3": 15.7, "from_the_nearest_Mo_site_A": 0.0, "Bader_charge_e": -0.17}, "over_the_lowest_form_eV": {"r²SCAN": 0.0}}], "lowest_form_over_the_lowest_state_of_W_here_eV": {"r²SCAN": 0.0, "PBEsol": 0.0, "RPBE": 0.0}}, {"defect": "W in place of Mo, with one Mo vacancy", "searched": {"PET-MAD": {"starts": 25, "forms": 6, "paths": 16}, "r²SCAN": {"forms": 6, "paths": 1}}, "forms": [{"form": "A", "W": {"neighbours_A": {"Mo": [2.71, 2.71, 2.71, 2.71, 2.75, 2.75, 2.75, 2.75, 3.14, 3.14, 3.14, 3.14, 3.18]}, "next_atom_beyond_those_A": 4.41, "Voronoi_volume_A3": 15.9, "from_the_nearest_Mo_site_A": 0.03, "Bader_charge_e": -0.24}, "emptiest_Mo_site_before_it_was_emptied": {"neighbours_A": {"Mo": [2.73, 2.73, 2.73, 2.73, 2.73, 2.73, 2.73, 2.73, 3.15, 3.15, 3.15, 3.15, 3.15, 3.15]}, "next_atom_beyond_those_A": 4.46, "Voronoi_volume_A3": 15.6}, "nearest_atom_to_that_site_now_A": 2.71, "W_to_that_A": 3.12, "over_the_lowest_form_eV": {"r²SCAN": 0.0}}, {"form": "B", "W": {"neighbours_A": {"Mo": [2.7, 2.71, 2.71, 2.73, 2.73, 2.73, 2.74, 3.12, 3.12, 3.12, 3.16, 3.16, 3.16]}, "next_atom_beyond_those_A": 4.43, "Voronoi_volume_A3": 17.1, "from_the_nearest_Mo_site_A": 0.02, "Bader_charge_e": -0.12}, "emptiest_Mo_site_before_it_was_emptied": {"neighbours_A": {"Mo": [2.73, 2.73, 2.73, 2.73, 2.73, 2.73, 2.73, 2.73, 3.15, 3.15, 3.15, 3.15, 3.15, 3.15]}, "next_atom_beyond_those_A": 4.46, "Voronoi_volume_A3": 15.6}, "nearest_atom_to_that_site_now_A": 2.7, "W_to_that_A": 2.71, "over_the_lowest_form_eV": {"r²SCAN": 0.05}}], "lowest_form_over_the_lowest_state_of_W_here_eV": {"r²SCAN": 3.06, "PBEsol": 2.98, "RPBE": 2.76}, "main_hops": [{"hop": 1, "between_forms": ["B", "B"], "atoms_that_move_A": [["W", 2.69]], "W_at_the_top": {"neighbours_A": {"Mo": [2.67, 2.67, 2.67, 2.67, 2.67, 2.67]}, "next_atom_beyond_those_A": 3.37, "Voronoi_volume_A3": 19.4, "Bader_charge_e": -0.01}, "top_over_its_two_ends_eV": {"r²SCAN": [1.6, 1.6]}, "top_over_the_lowest_form_eV": {"r²SCAN": 1.65}}], "lowest_route_in_any_direction": {"hops_in_a_repeat": 5, "repeat_A": 2.74, "highest_hop": 1, "migration_barrier_eV": {"r²SCAN": 1.65, "PBEsol": 1.5, "RPBE": 1.46}}}, {"defect": "W as an interstitial, or on a site beside an interstitial Mo atom", "not_calculated": "The learned potential put this defect's forms, and any routes that it found, over 1 eV above another's."}], "at_the_interface": [{"defect": "W on a site", "searched": {"PET-MAD": {"starts": 27, "forms": 11}, "r²SCAN": {"forms": 7}}, "forms": [{"form": "A", "W": {"height_A": -3.26, "neighbours_A": {"Mo": [2.72, 2.72, 2.72, 2.75, 2.75, 2.78, 2.79, 2.9, 3.0, 3.1, 3.16, 3.16, 3.17, 3.26]}, "next_atom_beyond_those_A": 4.37, "Voronoi_volume_A3": 16.2, "from_the_nearest_Mo_site_A": 0.01, "Bader_charge_e": -0.14}, "over_the_lowest_form_eV": {"r²SCAN": 0.0}}, {"form": "B", "W": {"height_A": -3.32, "neighbours_A": {"Mo": [2.59, 2.65, 2.68, 2.72, 2.74, 2.74, 2.79, 3.0, 3.1, 3.13, 3.14, 3.14, 3.15]}, "next_atom_beyond_those_A": 4.24, "Voronoi_volume_A3": 15.9, "from_the_nearest_Mo_site_A": 0.01, "Bader_charge_e": -0.17}, "over_the_lowest_form_eV": {"r²SCAN": 0.02}}], "lowest_form_over_the_lowest_state_of_W_here_eV": {"r²SCAN": 0.0, "PBEsol": 0.0, "RPBE": 0.0}}, {"defect": "W in place of Mo, with one Mo vacancy", "searched": {"PET-MAD": {"starts": 241, "forms": 260, "paths": 698}, "r²SCAN": {"forms": 97, "paths": 59, "further_tops_looked_at": 21}}, "forms": [{"form": "A", "W": {"height_A": -3.24, "neighbours_A": {"Mo": [2.72, 2.73, 2.74, 2.75, 2.75, 2.79, 2.8, 2.88, 3.02, 3.09, 3.15, 3.18, 3.19, 3.21]}, "next_atom_beyond_those_A": 4.38, "Voronoi_volume_A3": 16.2, "from_the_nearest_Mo_site_A": 0.04, "Bader_charge_e": -0.13}, "emptiest_Mo_site_before_it_was_emptied": {"height_A": -1.07, "neighbours_A": {"N": [2.19], "Mo": [2.63, 2.76, 2.82, 2.9, 2.91, 2.92], "Ti": [2.71, 2.88]}, "next_atom_beyond_those_A": 3.03, "Voronoi_volume_A3": 16.6}, "nearest_atom_to_that_site_now_A": 2.17, "W_to_that_A": 5.33, "over_the_lowest_form_eV": {"r²SCAN": 0.0}}, {"form": "B", "W": {"height_A": -3.24, "neighbours_A": {"Mo": [2.62, 2.69, 2.71, 2.72, 2.74, 2.76, 2.78, 3.15, 3.15, 3.16, 3.17, 3.26]}, "next_atom_beyond_those_A": 3.95, "Voronoi_volume_A3": 17.9, "from_the_nearest_Mo_site_A": 0.08, "Bader_charge_e": -0.14}, "emptiest_Mo_site_before_it_was_emptied": {"height_A": -1.07, "neighbours_A": {"N": [2.19], "Mo": [2.63, 2.76, 2.82, 2.9, 2.91, 2.92], "Ti": [2.71, 2.88]}, "next_atom_beyond_those_A": 3.03, "Voronoi_volume_A3": 16.6}, "nearest_atom_to_that_site_now_A": 2.17, "W_to_that_A": 2.73, "over_the_lowest_form_eV": {"r²SCAN": 0.07}}, {"form": "C", "W": {"height_A": -1.01, "neighbours_A": {"N": [2.16]}, "next_atom_beyond_those_A": 2.6, "Voronoi_volume_A3": 15.6, "from_the_nearest_Mo_site_A": 0.08, "Bader_charge_e": -0.11}, "emptiest_Mo_site_before_it_was_emptied": {"height_A": -1.01, "neighbours_A": {"N": [2.22], "Mo": [2.53, 2.71, 2.89, 2.9, 2.91], "Ti": [2.7, 2.79]}, "next_atom_beyond_those_A": 3.01, "Voronoi_volume_A3": 16.0}, "nearest_atom_to_that_site_now_A": 2.24, "W_to_that_A": 3.64, "over_the_lowest_form_eV": {"r²SCAN": 0.23}}, {"form": "D", "W": {"height_A": -1.05, "neighbours_A": {"N": [2.15], "Mo": [2.57, 2.67, 2.73, 2.75], "Ti": [2.71, 2.87]}, "next_atom_beyond_those_A": 3.07, "Voronoi_volume_A3": 17.5, "from_the_nearest_Mo_site_A": 0.06, "Bader_charge_e": 0.05}, "emptiest_Mo_site_before_it_was_emptied": {"height_A": -1.01, "neighbours_A": {"N": [2.22], "Mo": [2.53, 2.71, 2.89, 2.9, 2.91], "Ti": [2.7, 2.79]}, "next_atom_beyond_those_A": 3.01, "Voronoi_volume_A3": 16.0}, "nearest_atom_to_that_site_now_A": 2.25, "W_to_that_A": 2.76, "over_the_lowest_form_eV": {"r²SCAN": 0.38}}, {"form": "E", "W": {"height_A": -3.25, "neighbours_A": {"Mo": [2.58, 2.67, 2.71, 2.76, 2.85, 2.86, 2.99, 3.01, 3.02, 3.02, 3.24, 3.29]}, "next_atom_beyond_those_A": 3.66, "Voronoi_volume_A3": 17.9, "from_the_nearest_Mo_site_A": 0.26, "Bader_charge_e": -0.1}, "emptiest_Mo_site_before_it_was_emptied": {"height_A": -3.29, "neighbours_A": {"Mo": [2.53, 2.64, 2.71, 2.71, 2.75, 2.75, 2.78, 2.84]}, "next_atom_beyond_those_A": 3.13, "Voronoi_volume_A3": 15.7}, "nearest_atom_to_that_site_now_A": 2.25, "W_to_that_A": 2.4, "over_the_lowest_form_eV": {"r²SCAN": 0.79}}, {"form": "F", "W": {"height_A": -3.28, "neighbours_A": {"Mo": [2.56, 2.67, 2.69, 2.78, 2.81, 2.86, 2.98, 3.02, 3.02, 3.1, 3.22, 3.3]}, "next_atom_beyond_those_A": 3.78, "Voronoi_volume_A3": 17.9, "from_the_nearest_Mo_site_A": 0.37, "Bader_charge_e": -0.13}, "emptiest_Mo_site_before_it_was_emptied": {"height_A": -3.32, "neighbours_A": {"Mo": [2.58, 2.64, 2.67, 2.72, 2.73, 2.74, 2.8, 3.02, 3.1, 3.13, 3.14, 3.15, 3.15]}, "next_atom_beyond_those_A": 4.23, "Voronoi_volume_A3": 15.9}, "nearest_atom_to_that_site_now_A": 2.3, "W_to_that_A": 2.3, "over_the_lowest_form_eV": {"r²SCAN": 1.0}}, {"form": "G", "W": {"height_A": -3.31, "neighbours_A": {"Mo": [2.57, 2.67, 2.67, 2.73, 2.74, 2.74, 2.76]}, "next_atom_beyond_those_A": 3.11, "Voronoi_volume_A3": 17.7, "from_the_nearest_Mo_site_A": 0.07, "Bader_charge_e": -0.15}, "emptiest_Mo_site_before_it_was_emptied": {"height_A": -3.25, "neighbours_A": {"Mo": [2.63, 2.7, 2.72, 2.73, 2.74, 2.76, 2.78, 2.8]}, "next_atom_beyond_those_A": 3.15, "Voronoi_volume_A3": 16.6}, "nearest_atom_to_that_site_now_A": 2.64, "W_to_that_A": 2.68, "over_the_lowest_form_eV": {"r²SCAN": 1.16}}, {"form": "H", "W": {"height_A": -3.18, "neighbours_A": {"Mo": [2.59, 2.68, 2.69, 2.76, 2.77, 2.94, 2.95, 3.0, 3.07, 3.29]}, "next_atom_beyond_those_A": 3.32, "Voronoi_volume_A3": 18.2, "from_the_nearest_Mo_site_A": 0.34, "Bader_charge_e": -0.05}, "emptiest_Mo_site_before_it_was_emptied": {"height_A": -3.3, "neighbours_A": {"Mo": [2.56, 2.68, 2.7, 2.71, 2.74, 2.74, 2.75, 2.77, 3.13, 3.13, 3.15, 3.16, 3.41]}, "next_atom_beyond_those_A": 4.1, "Voronoi_volume_A3": 15.7}, "nearest_atom_to_that_site_now_A": 2.26, "W_to_that_A": 2.42, "over_the_lowest_form_eV": {"r²SCAN": 1.18}}], "lowest_form_over_the_lowest_state_of_W_here_eV": {"r²SCAN": 1.63, "PBEsol": 1.7, "RPBE": 1.37}, "main_hops": [{"hop": 1, "between_forms": ["F", "E"], "atoms_that_move_A": [["W", 2.05]], "W_at_the_top": {"height_A": -3.07, "neighbours_A": {"Mo": [2.65, 2.68, 2.72, 2.79, 2.79, 2.82, 2.84, 3.07, 3.2, 3.3, 3.32]}, "next_atom_beyond_those_A": 3.72, "Voronoi_volume_A3": 18.5, "Bader_charge_e": -0.06}, "top_over_its_two_ends_eV": {"r²SCAN": [0.42, 0.62]}, "top_over_the_lowest_form_eV": {"r²SCAN": 1.41}}, {"hop": 2, "between_forms": ["C", "D"], "atoms_that_move_A": [["Mo", 2.95]], "Mo_at_the_top": {"height_A": -1.22, "neighbours_A": {"Mo": [2.48, 2.52, 2.87, 2.94], "N": [2.72, 2.8], "Ti": [2.76, 2.79]}, "next_atom_beyond_those_A": 3.24, "Voronoi_volume_A3": 18.6, "Bader_charge_e": 0.04}, "top_over_its_two_ends_eV": {"r²SCAN": [1.38, 1.22]}, "top_over_the_lowest_form_eV": {"r²SCAN": 1.6}}, {"hop": 3, "between_forms": ["one that isn't listed", "one that isn't listed"], "atoms_that_move_A": [["Mo", 3.24]], "Mo_at_the_top": {"height_A": -1.12, "neighbours_A": {"Mo": [2.43, 2.79, 3.02, 3.15, 3.15], "N": [2.43, 2.71], "Ti": [2.52, 2.86]}, "next_atom_beyond_those_A": 3.59, "Voronoi_volume_A3": 19.6, "Bader_charge_e": 0.12}, "top_over_the_lowest_form_eV": {"r²SCAN": 2.0}}, {"hop": 4, "between_forms": ["one that isn't listed", "one that isn't listed"], "atoms_that_move_A": [["Mo", 2.83]], "Mo_at_the_top": {"height_A": -1.59, "neighbours_A": {"Mo": [2.54, 2.62, 2.98], "N": [2.59], "W": [2.75], "Ti": [2.91, 3.14]}, "next_atom_beyond_those_A": 3.28, "Voronoi_volume_A3": 20.9, "Bader_charge_e": 0.18}, "top_over_the_lowest_form_eV": {"r²SCAN": 2.06}}, {"hop": 5, "between_forms": ["one that isn't listed", "one that isn't listed"], "atoms_that_move_A": [["Mo", 2.8]], "Mo_at_the_top": {"height_A": -1.62, "neighbours_A": {"Mo": [2.55, 2.83, 2.92], "N": [2.6], "W": [2.61], "Ti": [2.95, 3.11]}, "next_atom_beyond_those_A": 3.31, "Voronoi_volume_A3": 20.9, "Bader_charge_e": 0.19}, "top_over_the_lowest_form_eV": {"r²SCAN": 2.07}}, {"hop": 6, "between_forms": ["H", "G"], "atoms_that_move_A": [["W", 2.41]], "W_at_the_top": {"height_A": -3.09, "neighbours_A": {"Mo": [2.52, 2.61, 2.63, 2.81, 2.85, 2.93, 3.15, 3.16]}, "next_atom_beyond_those_A": 3.26, "Voronoi_volume_A3": 18.7, "Bader_charge_e": -0.05}, "top_over_its_two_ends_eV": {"r²SCAN": [0.94, 0.96]}, "top_over_the_lowest_form_eV": {"r²SCAN": 2.12}}], "lowest_route_along_[-111]": {"hops_in_a_repeat": 28, "repeat_A": {"[-111]": 8.19, "[1-12]": 0.0}, "highest_hop": 2, "migration_barrier_eV": {"r²SCAN": 1.6, "PBEsol": 1.6, "RPBE": 1.49}}, "lowest_route_along_[1-12]": {"hops_in_a_repeat": 70, "repeat_A": {"[-111]": 6.37, "[1-12]": 10.29}, "highest_hop": 6, "migration_barrier_eV": {"r²SCAN": 2.12, "PBEsol": 1.96, "RPBE": 1.99}}}, {"defect": "W as an interstitial, or on a site beside an interstitial Mo atom", "searched": {"PET-MAD": {"starts": 272, "forms": 84, "paths": 768}, "r²SCAN": {"forms": 33, "paths": 13, "further_tops_looked_at": 26}}, "forms": [{"form": "A", "W": {"height_A": -3.34, "neighbours_A": {"Mo": [2.6, 2.67, 2.7, 2.7, 2.72, 2.74, 2.75, 2.75, 3.13, 3.13, 3.14, 3.16, 3.19]}, "next_atom_beyond_those_A": 4.18, "Voronoi_volume_A3": 15.5, "from_the_nearest_Mo_site_A": 0.04, "Bader_charge_e": -0.22}, "Mo_atom_farthest_off_a_site": {"height_A": -1.58, "neighbours_A": {"Mo": [2.5, 2.5, 2.5, 2.5, 2.6, 2.6, 2.91, 2.91], "Ti": [2.62]}, "next_atom_beyond_those_A": 3.34, "Voronoi_volume_A3": 14.3, "from_the_nearest_Mo_site_A": 2.12}, "W_to_that_A": 4.23, "host_atoms_well_off_their_sites": 1, "over_the_lowest_form_eV": {"r²SCAN": 0.0}}, {"form": "B", "W": {"height_A": -3.33, "neighbours_A": {"Mo": [2.62, 2.64, 2.68, 2.71, 2.75, 2.77, 2.79, 3.02, 3.1, 3.12, 3.12, 3.16, 3.16]}, "next_atom_beyond_those_A": 4.18, "Voronoi_volume_A3": 16.0, "from_the_nearest_Mo_site_A": 0.02, "Bader_charge_e": -0.2}, "Mo_atom_farthest_off_a_site": {"height_A": -1.58, "neighbours_A": {"Mo": [2.49, 2.5, 2.5, 2.5, 2.6, 2.6, 2.91, 2.91], "Ti": [2.62]}, "next_atom_beyond_those_A": 3.34, "Voronoi_volume_A3": 14.2, "from_the_nearest_Mo_site_A": 2.12}, "W_to_that_A": 5.1, "host_atoms_well_off_their_sites": 1, "over_the_lowest_form_eV": {"r²SCAN": 0.02}}, {"form": "C", "W": {"height_A": -3.31, "neighbours_A": {"Mo": [2.59, 2.64, 2.66, 2.73, 2.75, 2.75, 2.8, 2.86, 3.11, 3.13, 3.14, 3.17]}, "next_atom_beyond_those_A": 3.42, "Voronoi_volume_A3": 15.8, "from_the_nearest_Mo_site_A": 0.02, "Bader_charge_e": -0.21}, "Mo_atom_farthest_off_a_site": {"height_A": -1.58, "neighbours_A": {"Mo": [2.49, 2.49, 2.5, 2.5, 2.6, 2.6, 2.9, 2.91], "Ti": [2.62]}, "next_atom_beyond_those_A": 3.34, "Voronoi_volume_A3": 14.2, "from_the_nearest_Mo_site_A": 2.11}, "W_to_that_A": 5.02, "host_atoms_well_off_their_sites": 1, "over_the_lowest_form_eV": {"r²SCAN": 0.05}}, {"form": "D", "W": {"height_A": -1.6, "neighbours_A": {"Mo": [2.5, 2.5, 2.51, 2.51, 2.6, 2.6, 2.9, 2.9], "Ti": [2.62]}, "next_atom_beyond_those_A": 3.36, "Voronoi_volume_A3": 14.2, "from_the_nearest_Mo_site_A": 2.12, "Bader_charge_e": -0.53}, "over_the_lowest_form_eV": {"r²SCAN": 0.26}}, {"form": "E", "W": {"height_A": -3.36, "neighbours_A": {"Mo": [2.49, 2.66, 2.69, 2.69, 2.75, 2.78, 2.81, 2.93, 3.11, 3.12, 3.12, 3.12, 3.21, 3.26]}, "next_atom_beyond_those_A": 4.29, "Voronoi_volume_A3": 15.5, "from_the_nearest_Mo_site_A": 0.08, "Bader_charge_e": -0.12}, "Mo_atom_farthest_off_a_site": {"height_A": -1.17, "neighbours_A": {"Mo": [2.55, 2.56, 2.71, 2.71, 2.81, 2.82, 3.13, 3.24, 3.25], "N": [2.62, 2.63], "Ti": [2.73, 2.74], "W": [3.12]}, "next_atom_beyond_those_A": 3.93, "Voronoi_volume_A3": 14.6, "from_the_nearest_Mo_site_A": 1.34}, "W_to_that_A": 3.12, "host_atoms_well_off_their_sites": 3, "over_the_lowest_form_eV": {"r²SCAN": 0.53}}, {"form": "F", "W": {"height_A": -1.56, "neighbours_A": {"Mo": [2.42, 2.44, 2.55, 2.58, 2.65, 2.68, 2.86, 2.96], "Ti": [2.65]}, "next_atom_beyond_those_A": 3.16, "Voronoi_volume_A3": 14.4, "from_the_nearest_Mo_site_A": 1.99, "Bader_charge_e": -0.52}, "over_the_lowest_form_eV": {"r²SCAN": 0.64}}, {"form": "G", "W": {"height_A": -1.07, "neighbours_A": {"N": [2.17], "Mo": [2.56, 2.63, 2.69, 2.87, 2.88], "Ti": [2.71]}, "next_atom_beyond_those_A": 2.96, "Voronoi_volume_A3": 15.8, "from_the_nearest_Mo_site_A": 0.3, "Bader_charge_e": 0.03}, "Mo_atom_farthest_off_a_site": {"height_A": -1.55, "neighbours_A": {"Mo": [2.48, 2.48, 2.53, 2.59, 2.62], "W": [2.56], "Ti": [2.63]}, "next_atom_beyond_those_A": 2.9, "Voronoi_volume_A3": 14.4, "from_the_nearest_Mo_site_A": 1.78}, "W_to_that_A": 2.56, "host_atoms_well_off_their_sites": 1, "over_the_lowest_form_eV": {"r²SCAN": 0.74}}], "lowest_form_over_the_lowest_state_of_W_here_eV": {"r²SCAN": 1.36, "PBEsol": 1.16, "RPBE": 1.22}, "main_hops": [{"hop": 1, "between_forms": ["G", "D"], "atoms_that_move_A": [["W", 2.52], ["Mo", 2.51]], "W_at_the_top": {"height_A": -0.96, "neighbours_A": {"N": [2.17], "Mo": [2.4, 2.42, 2.62, 2.8], "Ti": [2.58]}, "next_atom_beyond_those_A": 2.87, "Voronoi_volume_A3": 14.7, "Bader_charge_e": -0.09}, "top_over_its_two_ends_eV": {"r²SCAN": [1.4, 1.88]}, "top_over_the_lowest_form_eV": {"r²SCAN": 2.14}}, {"hop": 2, "between_forms": ["one that isn't listed", "one that isn't listed"], "atoms_that_move_A": [["Mo", 2.66], ["W", 2.11], ["Mo", 0.92]], "W_at_the_top": {"height_A": -1.97, "neighbours_A": {"Mo": [2.41, 2.46, 2.54, 2.56, 2.63, 2.68, 2.71, 2.82], "Ti": [2.91]}, "next_atom_beyond_those_A": 3.5, "Voronoi_volume_A3": 14.4, "Bader_charge_e": -0.48}, "top_over_the_lowest_form_eV": {"r²SCAN": 2.4}}, {"hop": 3, "between_forms": ["E", "F"], "atoms_that_move_A": [["W", 2.77], ["Mo", 2.44], ["Mo", 1.14], ["Mo", 1.08]], "W_at_the_top": {"height_A": -2.89, "neighbours_A": {"Mo": [2.41, 2.54, 2.55, 2.56, 2.74, 2.78, 2.89]}, "next_atom_beyond_those_A": 3.18, "Voronoi_volume_A3": 16.5, "Bader_charge_e": -0.04}, "top_over_its_two_ends_eV": {"r²SCAN": [1.93, 1.82]}, "top_over_the_lowest_form_eV": {"r²SCAN": 2.46}}], "lowest_route_along_[-111]": {"hops_in_a_repeat": 10, "repeat_A": {"[-111]": 8.19, "[1-12]": 0.0}, "highest_hop": 1, "migration_barrier_eV": {"r²SCAN": 2.14, "PBEsol": 2.01, "RPBE": 2.01}}, "lowest_route_along_[1-12]": {"hops_in_a_repeat": 20, "repeat_A": {"[-111]": 1.82, "[1-12]": 10.29}, "highest_hop": 3, "migration_barrier_eV": {"r²SCAN": 2.46, "PBEsol": 2.37, "RPBE": 2.23}}}], "result": {"in the perfect crystal": {"carried_in_r²SCAN_by": "W in place of Mo, with one Mo vacancy", "activation_energy_eV": {"r²SCAN": 4.71, "PBEsol": 4.47, "RPBE": 4.21}}, "along [-111]": {"carried_in_r²SCAN_by": "W in place of Mo, with one Mo vacancy", "activation_energy_eV": {"r²SCAN": 3.23, "PBEsol": 3.17, "RPBE": 2.86}}, "along [1-12]": {"carried_in_r²SCAN_by": "W in place of Mo, with one Mo vacancy", "activation_energy_eV": {"r²SCAN": 3.74, "PBEsol": 3.52, "RPBE": 3.36}}, "segregation_energy_eV_negative_if_bound": {"r²SCAN": 0.03, "PBEsol": 0.01, "RPBE": 0.02}, "easiest_top_over_the_lowest_state_in_the_perfect_crystal_eV": {"r²SCAN": 3.26, "PBEsol": 3.18, "RPBE": 2.88}, "easiest_direction_less_the_perfect_crystal_eV": {"r²SCAN": -1.48, "PBEsol": -1.31, "RPBE": -1.35}, "agreement": "The methods agree on the sign. In r²SCAN, PBEsol and RPBE the activation energy is lower along the interface. They span 0.17 eV, or 11% of the largest.", "with_the_segregation_energy_counted": {"about": "That difference plus the segregation energy is the change in the activation energy of the flux of W, while it's dilute and in equilibrium with the perfect crystal. A strongly bound one soon fills its sites, and then gains less.", "easiest_direction_less_the_perfect_crystal_eV": {"r²SCAN": -1.45, "PBEsol": -1.3, "RPBE": -1.33}, "agreement": "The methods agree on the sign. In r²SCAN, PBEsol and RPBE that flux has a lower activation energy along the interface. They span 0.15 eV, or 10% of the largest."}, "log10_rates": {"about": "The common logarithm of (kT/h) exp(−E/kT), per second, with that activation energy as E. The prefactor is assumed, and entropies and correlation are left out, so it may be off by a few powers of ten.", "at_100_C": {"easiest direction": {"r²SCAN": -30.7, "PBEsol": -29.9, "RPBE": -25.7, "spread": 5.0}, "perfect crystal": {"r²SCAN": -50.7, "PBEsol": -47.5, "RPBE": -44.0, "spread": 6.7}}, "at_400_C": {"easiest direction": {"r²SCAN": -11.0, "PBEsol": -10.6, "RPBE": -8.3, "spread": 2.7}, "perfect crystal": {"r²SCAN": -22.1, "PBEsol": -20.3, "RPBE": -18.4, "spread": 3.7}}}}, "structures": {"of": "W in place of Mo, with one Mo vacancy, at the interface, relaxed in r²SCAN", "cell_A": [[8.1857, 0.0, 0.0], [1.819, 10.29, 0.0], [0.0, 0.0, 22.2019]], "interface_at_z_A": 11.1, "symbols": "Ti N Ti N Ti N Ti N Ti N Ti N Ti N Ti N Ti N Ti N Mo Mo Mo Mo Mo Mo Mo Mo Mo Mo Mo Mo Ti N Ti N Ti N Ti N Ti N Ti N Ti N Ti N Ti N Ti N Ti N Ti N Ti N Ti N Ti N Ti N Ti N Ti N Ti N Ti N Ti N Ti N Ti N Ti N Ti N Ti N Ti N Ti N Ti N Ti N Mo Mo Mo Mo Mo Mo Mo Mo Mo Mo Mo Mo Mo Mo Mo Mo Mo Mo Mo Mo Mo Mo Mo Mo Mo Mo Mo Mo Mo Mo Mo Mo Mo Mo Mo Mo Mo Mo Mo Mo Mo Mo Mo Mo Mo Mo Mo Mo Mo Mo Mo Mo Mo Mo Mo Mo W", "lowest_form_A": [[1.99, 4.15, 18.68], [8.09, 4.12, 18.71], [8.17, 2.11, 18.73], [6.09, 2.06, 18.51], [6.17, 0.06, 18.63], [4.09, 0.01, 18.45], [1.83, 8.19, 18.73], [7.98, 8.29, 18.67], [8.01, 6.15, 18.68], [5.99, 6.21, 18.71], [6.02, 4.1, 18.63], [4.01, 4.09, 18.71], [4.03, 2.01, 18.58], [2.02, 2.01, 18.67], [3.83, 10.24, 18.63], [8.18, 0.01, 18.63], [5.96, 8.29, 18.58], [3.91, 8.24, 18.51], [3.98, 6.2, 18.63], [1.91, 6.19, 18.71], [7.68, 1.22, 21.23], [2.3, 1.41, 21.02], [1.3, 3.85, 21.28], [8.7, 6.45, 21.28], [5.03, 1.29, 21.18], [4.08, 3.93, 20.91], [3.11, 6.45, 21.2], [2.32, 9.08, 21.23], [6.89, 3.86, 21.2], [5.91, 6.38, 20.91], [4.97, 9.02, 21.18], [7.7, 8.9, 21.02], [8.11, 4.11, 12.23], [6.05, 4.11, 12.25], [6.08, 2.07, 12.17], [4.06, 2.07, 12.17], [4.11, 0.04, 12.05], [2.06, 0.02, 12.07], [8.01, 8.21, 12.14], [5.98, 8.26, 12.19], [6.01, 6.18, 12.23], [3.97, 6.2, 12.25], [4.0, 4.12, 12.25], [1.98, 4.13, 12.19], [2.06, 2.08, 12.08], [8.17, 2.08, 12.18], [8.22, 0.02, 12.13], [6.18, 0.02, 12.11], [3.93, 8.25, 12.12], [1.87, 8.22, 12.19], [1.91, 6.18, 12.21], [8.04, 6.16, 12.26], [6.05, 4.11, 14.34], [4.01, 4.13, 14.35], [4.05, 2.06, 14.33], [2.01, 2.06, 14.28], [2.06, 0.01, 14.23], [8.2, 0.01, 14.28], [5.97, 8.26, 14.28], [3.92, 8.25, 14.28], [3.97, 6.2, 14.33], [1.92, 6.18, 14.35], [1.97, 4.12, 14.32], [8.1, 4.12, 14.35], [8.16, 2.06, 14.28], [6.11, 2.06, 14.28], [6.15, 0.01, 14.24], [4.1, 0.01, 14.22], [1.87, 8.24, 14.3], [8.01, 8.24, 14.31], [8.05, 6.18, 14.36], [6.01, 6.18, 14.36], [4.0, 4.12, 16.51], [1.96, 4.12, 16.52], [2.0, 2.05, 16.5], [8.15, 2.06, 16.48], [8.19, 0.01, 16.48], [6.15, 0.01, 16.44], [3.9, 8.26, 16.45], [1.86, 8.25, 16.48], [1.9, 6.19, 16.51], [8.06, 6.18, 16.53], [8.11, 4.11, 16.5], [6.05, 4.12, 16.5], [6.1, 2.05, 16.44], [4.05, 2.06, 16.46], [4.09, 0.01, 16.43], [2.04, 0.01, 16.43], [8.02, 8.25, 16.51], [5.96, 8.24, 16.44], [6.01, 6.19, 16.53], [3.96, 6.18, 16.49], [8.62, 10.26, 1.17], [1.36, 0.04, 1.17], [0.45, 2.55, 1.18], [7.69, 5.15, 1.16], [4.08, 0.0, 1.08], [3.17, 2.6, 1.12], [2.3, 5.14, 1.16], [9.53, 7.74, 1.18], [5.87, 2.58, 1.11], [4.99, 5.15, 1.1], [4.11, 7.72, 1.11], [6.81, 7.69, 1.12], [7.69, 9.01, 3.36], [2.26, 9.0, 3.38], [7.7, 1.29, 3.39], [6.79, 3.86, 3.37], [4.98, 9.0, 3.37], [2.27, 1.28, 3.38], [1.35, 3.85, 3.38], [8.62, 6.43, 3.38], [4.97, 1.29, 3.38], [4.08, 3.85, 3.37], [3.18, 6.42, 3.37], [5.89, 6.43, 3.36], [6.78, 7.7, 5.6], [9.51, 7.72, 5.56], [6.78, -0.0, 5.61], [5.86, 2.55, 5.62], [4.08, 7.71, 5.58], [1.35, 0.0, 5.6], [0.44, 2.56, 5.6], [7.69, 5.14, 5.58], [4.06, 0.01, 5.62], [3.16, 2.57, 5.64], [2.26, 5.14, 5.58], [4.97, 5.13, 5.62], [8.63, 6.46, 7.79], [7.68, 8.99, 7.79], [4.98, 1.31, 7.95], [3.08, 6.4, 7.77], [2.24, 9.01, 7.78], [7.7, 1.24, 7.81], [6.86, 3.86, 7.78], [4.93, 8.95, 7.86], [2.26, 1.31, 7.87], [1.3, 3.82, 7.79], [4.09, 3.89, 7.89], [5.8, 4.12, 10.11], [7.8, 5.78, 10.1], [6.26, 8.27, 10.02], [2.06, 4.58, 10.05], [1.64, 7.89, 10.0], [6.57, -0.05, 9.96], [4.21, 6.22, 10.09], [3.5, 10.09, 9.91], [8.24, 2.42, 10.0], [5.88, 6.41, 7.86]], "top_of_the_easiest_route_A": [[1.99, 4.15, 18.68], [8.09, 4.12, 18.71], [8.17, 2.11, 18.73], [6.09, 2.06, 18.51], [6.17, 0.06, 18.63], [4.09, 0.01, 18.45], [1.83, 8.19, 18.73], [7.98, 8.29, 18.67], [8.01, 6.15, 18.68], [5.99, 6.21, 18.71], [6.02, 4.1, 18.63], [4.01, 4.09, 18.71], [4.03, 2.01, 18.58], [2.02, 2.01, 18.67], [3.83, 10.24, 18.63], [8.18, 0.01, 18.63], [5.96, 8.29, 18.58], [3.91, 8.24, 18.51], [3.98, 6.2, 18.63], [1.91, 6.19, 18.71], [7.68, 1.22, 21.23], [2.3, 1.41, 21.02], [1.3, 3.85, 21.28], [8.7, 6.45, 21.28], [5.03, 1.29, 21.18], [4.08, 3.93, 20.91], [3.11, 6.45, 21.2], [2.32, 9.08, 21.23], [6.89, 3.86, 21.2], [5.91, 6.38, 20.91], [4.97, 9.02, 21.18], [7.7, 8.9, 21.02], [8.07, 4.14, 12.26], [6.03, 4.12, 12.2], [6.07, 2.07, 12.1], [4.02, 2.06, 12.17], [4.09, 0.0, 11.97], [2.03, -0.0, 12.15], [8.0, 8.22, 12.18], [5.98, 8.25, 12.17], [6.04, 6.18, 12.18], [3.96, 6.18, 12.21], [3.94, 4.14, 12.19], [1.93, 4.14, 12.22], [1.99, 2.08, 12.18], [8.13, 2.08, 12.19], [8.18, 0.0, 12.12], [6.14, 0.02, 12.16], [3.92, 8.23, 12.1], [1.86, 8.22, 12.19], [1.91, 6.17, 12.25], [8.05, 6.17, 12.25], [6.03, 4.12, 14.31], [3.99, 4.12, 14.34], [4.03, 2.06, 14.28], [1.99, 2.06, 14.31], [2.05, -0.0, 14.26], [8.18, 0.01, 14.28], [5.96, 8.25, 14.29], [3.91, 8.24, 14.27], [3.96, 6.19, 14.32], [1.91, 6.18, 14.36], [1.95, 4.13, 14.38], [8.08, 4.12, 14.36], [8.13, 2.06, 14.3], [6.08, 2.06, 14.27], [6.13, 0.02, 14.26], [4.09, 0.01, 14.22], [1.86, 8.25, 14.3], [8.01, 8.24, 14.32], [8.04, 6.18, 14.39], [6.0, 6.18, 14.34], [3.99, 4.12, 16.52], [1.95, 4.12, 16.54], [1.99, 2.05, 16.49], [8.14, 2.06, 16.48], [8.18, 0.01, 16.48], [6.14, 0.01, 16.44], [3.9, 8.25, 16.45], [1.86, 8.24, 16.49], [1.9, 6.19, 16.5], [8.04, 6.19, 16.54], [8.1, 4.11, 16.49], [6.04, 4.12, 16.49], [6.1, 2.06, 16.45], [4.04, 2.06, 16.44], [4.09, 0.01, 16.44], [2.04, 0.0, 16.44], [8.01, 8.25, 16.49], [5.95, 8.24, 16.44], [6.0, 6.19, 16.53], [3.95, 6.18, 16.49], [8.63, 10.26, 1.16], [1.37, 0.04, 1.16], [0.46, 2.56, 1.18], [7.7, 5.16, 1.16], [4.09, 0.01, 1.07], [3.18, 2.6, 1.12], [2.31, 5.14, 1.16], [9.54, 7.75, 1.18], [5.88, 2.58, 1.11], [5.0, 5.15, 1.1], [4.12, 7.72, 1.11], [6.82, 7.7, 1.12], [7.72, 9.01, 3.36], [2.29, 9.01, 3.38], [7.73, 1.29, 3.38], [6.82, 3.87, 3.37], [5.01, 9.01, 3.36], [2.3, 1.29, 3.36], [1.37, 3.86, 3.38], [8.64, 6.44, 3.38], [5.0, 1.3, 3.36], [4.11, 3.87, 3.37], [3.2, 6.44, 3.38], [5.91, 6.44, 3.38], [6.8, 7.72, 5.62], [9.53, 7.74, 5.58], [6.82, 0.0, 5.59], [5.92, 2.58, 5.59], [4.1, 7.72, 5.59], [1.38, 0.0, 5.6], [0.48, 2.56, 5.57], [7.74, 5.15, 5.6], [4.1, 0.0, 5.58], [3.22, 2.58, 5.61], [2.28, 5.16, 5.6], [5.01, 5.15, 5.64], [5.9, 6.4, 7.9], [8.6, 6.5, 7.84], [7.7, 9.02, 7.8], [5.06, 1.32, 7.85], [3.07, 6.43, 7.79], [2.26, 9.04, 7.81], [7.76, 1.26, 7.8], [6.96, 3.87, 7.77], [4.96, 8.99, 7.86], [2.32, 1.28, 7.81], [1.43, 3.79, 7.84], [4.13, 3.89, 7.89], [9.09, 5.1, 9.88], [6.23, 8.18, 9.96], [1.64, 7.95, 10.03], [6.42, 0.14, 9.97], [4.19, 6.17, 10.07], [3.58, 10.17, 9.96], [8.32, 2.35, 10.04], [3.8, 2.13, 9.96], [5.83, 4.11, 10.07]]}, "notes_on_the_results": {"doubts": ["For W as an interstitial, or on a site beside an interstitial Mo atom, at the interface: its highest hop along [1-12] moves 4 atoms at once, by 7.4 Å in all, in a cell only 8.2 Å wide, so its barrier may depend on that width."]}, "run_times": ["search for forms and paths on the learned potential PET-MAD, 33 runs (127 to 151 atoms): 1 to 3,818 s each on 8 vCPUs (AMD EPYC, AMD EPYC 9755, Intel Xeon).", "search for forms and paths on the learned potential PET-MAD, 2 runs (149 to 151 atoms): 3,510 to 8,579 s each on 16 vCPUs (AMD EPYC 9755, Intel Xeon 6975P-C).", "force constants on the learned potential PET-MAD, from which DFT's optimiser starts, 45 runs (149 to 151 atoms): 47 to 438 s each on 8 vCPUs (AMD EPYC 9755).", "r²SCAN relaxations of forms, paths and saddles in the DFT code, 50 runs (149 to 151 atoms): 21 to 391 s each on one H100.", "r²SCAN single point, with a search for lower electronic states, in the DFT code, 30 runs (127 to 151 atoms): 34 to 68 s each on one H100.", "PBEsol stresses of the perfect crystal, for its lattice, in the DFT code (1 atoms): 5 s on 16 vCPUs (AMD EPYC).", "PBEsol single point, with a search for lower electronic states, in the DFT code, 15 runs (127 to 151 atoms): 25 to 46 s each on one H100.", "RPBE stresses of the perfect crystal, for its lattice, in the DFT code (1 atoms): 4 s on 16 vCPUs (AMD EPYC).", "RPBE single point, with a search for lower electronic states, in the DFT code, 15 runs (127 to 151 atoms): 19 to 46 s each on one H100.", "r²SCAN single point, with a search for lower electronic states, in the DFT code (150 atoms): 44 s on one H200.", "PBEsol single point, with a search for lower electronic states, in the DFT code (150 atoms): 24 s on one H200.", "RPBE single point, with a search for lower electronic states, in the DFT code (150 atoms): 27 s on one H200.", "r²SCAN relaxations of forms, paths and saddles in the DFT code, 7 runs (127 to 128 atoms): 335 to 936 s each on 8 vCPUs (AMD EPYC, Intel Xeon).", "r²SCAN single point, with a search for lower electronic states, in the DFT code (128 atoms): 387 s on 16 vCPUs (AMD EPYC).", "PBEsol single point, with a search for lower electronic states, in the DFT code (128 atoms): 217 s on 16 vCPUs (AMD EPYC).", "RPBE single point, with a search for lower electronic states, in the DFT code (128 atoms): 160 s on 16 vCPUs (AMD EPYC)."]}